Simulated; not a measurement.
{"material": "Fd-3m ZnGa₂O₄(100) on Fm-3m Rh(100)", "what": "A dielectric film's permittivity, and the inverse capacitance of its ideal interface, calculated in r²SCAN+rVV10", "check_against_measurements": "The interface capacitance from this method failed its check against measurements, so it is only an ideal, abrupt interface's and shouldn't be taken for a real device's. On six measured capacitors it did worse than guessing, being about 60 m²/F too low for two of amorphous Al₂O₃, for which sapphire stood in, and from 7 too low to 9 too high for the others. The permittivities were far better than guessing, but also missed the bars that were set beforehand: the static one through a few crystals with soft modes, and the electronic one narrowly.", "cell": {"method": "Both lattices are from r²SCAN+rVV10 in VASP, and the electrode is strained to fit the film. This is the pair's smallest fit, whose faces needn't be those that would grow. The learned potential PET-MAD, with D3's dispersion, relaxed 30 placings and chose the endings and how the two lie. r²SCAN+rVV10 in our DFT code then relaxed the stack to 0.01 eV/Å, within any symmetry that it nearly had, and with the electrode's last 3 Å held where that potential left it. The DFT runs have no spin. It wasn't searched for unstable modes, and nothing tests whether the two would react.", "film": {"bulk_lattice_lengths_A": [8.322, 8.322, 8.322], "atoms": 77, "thickness_between_outer_atoms_A": 23.1, "plane_at_the_interface_before_relaxing": "2 O and 1 Ga"}, "electrode": {"bulk_lattice_lengths_A": [3.795, 3.795, 3.795], "atoms": 30, "thickness_between_outer_atoms_A": 9.6, "plane_at_the_interface_before_relaxing": "5 Rh", "strain_in_the_plane": "−1.9% and −1.9%"}, "shortest_distance_across": "1.99 Å, from the electrode's Rh to the film's O"}, "warnings": ["Some of these results are doubtful; see the notes after them."], "definitions": "The permittivity is along the film's normal. For a film of thickness t, 1/C per area is t/(ε ε₀) plus this one interface's inverse capacitance, and a capacitor's other interface adds its own. t counts from where the film would begin if all its atoms had the density of its middle, and each Å by which that plane is moved into the film adds 11.29/ε m²/F. A negative value only means that the film acts thinner than t. The added oxide thickness is the same quantity in Å of SiO₂. The electrode's imperfect screening is included. A small part of that, the Fermi level's rise within its bands, was worked out from its levels outside the program. Here t counts from 1.45 Å above the electrode's highest atom. Our DFT code's own output counts t from the input's dielectric_boundary, midway between the two sides, and lacks that small part, so it prints another value.", "with_relaxed_ions": {"method": "r²SCAN+rVV10, on 5×5 k-points with 0.15 eV of Gaussian smearing. A charged sheet over the film draws in 3×10¹² electrons per cm², and the values come from a straight line through the potential's change in the film. The ions relax in its field, at 0 K, with the film free along its normal and in shear but clamped in its plane. Constant forces cancel those that the first relaxation left.", "program": "Our DFT code (PAW, 500 eV)", "known_error": "The permittivity was a median of 4% from measurements at room temperature, on 39 crystals, but four of the five measured above 30 came out 18 to 110% too high. The inverse capacitance failed its check, and in trials on about 40 stacks a thicker film, a tighter relaxation or an electrode's finer k-mesh moved it by up to 0.8 m²/F, but for one that then fell into another structure.", "warnings": ["Some of these results are doubtful; see the notes after them."], "errors_from_the_lines_bend_and_any_leak_alone": {"permittivity": 0.2, "inverse_capacitance_m2_per_F": 0.2}, "static_permittivity": 10.5, "inverse_interface_capacitance_m2_per_F": 0.0, "added_oxide_thickness_A": 0.0, "notes_on_the_results": {"warnings": ["The gate stack's results may be inaccurate because the permittivity varies by 1.5% near the middle of the film. Use a thicker film of one material."]}}, "with_frozen_ions": {"method": "r²SCAN+rVV10, on 5×5 k-points with 0.15 eV of Gaussian smearing. A charged sheet over the film draws in 3×10¹² electrons per cm², and the values come from a straight line through the potential's change in the film. The ions are frozen.", "program": "Our DFT code (PAW, 500 eV)", "known_error": "The permittivity was 5% too high on average, against 36 measured crystals. This inverse capacitance wasn't compared with measurements. A k-mesh twice as fine moved it by up to 0.3 m²/F on ten electrodes. VASP repeated it within 0.5 on five of the six stacks that had a value in both codes.", "warnings": ["Some of these results are doubtful; see the notes after them."], "errors_from_the_lines_bend_and_any_leak_alone": {"permittivity": 0.02, "inverse_capacitance_m2_per_F": 0.2}, "electronic_permittivity": 3.89, "inverse_interface_capacitance_m2_per_F": -0.9, "added_oxide_thickness_A": -0.3, "notes_on_the_results": {"warnings": ["The gate stack's results may be far off because 0.2% of the carriers leaked into the film. Try fewer carriers or a smaller smearing width. If the film atoms closest to the channel are conducting, move dielectric_boundary past them."]}}, "bulk_crystal": {"method": "The dielectric response of the film's bulk crystal in r²SCAN+rVV10, along the film's normal, at 0 K and in a fixed cell", "program": "our DFT code", "known_error": "Against measurements, the electronic value was 5% too high on average (41 crystals). The static one was a median of 5% off (43), but up to 60% too high where a mode is soft, and over three times too high in rutile.", "pressure_at_this_lattice_GPa": -1.0, "static_permittivity": 10.5, "electronic_permittivity": 3.87}, "structure": {"about": "As relaxed above. The first 77 atoms are the film's.", "cell_in_the_plane_A": [[5.885, 0.0], [0.0, 5.885]], "symbols": "O Ga O Zn O O Ga Ga O O Zn O O Ga Ga O O Zn O O Ga Ga O O Zn O O Ga Ga O O Zn O O Ga Ga O O Zn O O Ga Ga O O Zn O O Ga Ga O O Zn O O Ga Ga O O Zn O O Ga Ga O O Zn O O Ga Ga O O Zn O Ga O Rh Rh Rh Rh Rh Rh Rh Rh Rh Rh Rh Rh Rh Rh Rh Rh Rh Rh Rh Rh Rh Rh Rh Rh Rh Rh Rh Rh Rh Rh", "positions_A": "4.20 0.34 40.17; 2.83 1.30 39.73; 1.46 2.37 39.80; 5.27 0.01 38.70; 2.87 4.17 37.85; 2.95 1.54 37.79; 1.37 2.94 37.99; 4.25 2.95 37.54; 5.73 1.63 37.65; 5.76 4.27 37.76; 2.89 5.76 36.71; 4.52 2.95 35.66; 1.27 2.94 35.83; 0.00 4.40 35.68; -0.01 1.47 35.69; 1.30 5.87 35.60; 4.53 5.86 35.60; 2.83 2.93 34.64; -0.03 1.32 33.70; -0.02 4.54 33.69; 4.38 -0.01 33.62; 1.43 -0.01 33.59; 2.90 4.54 33.51; 2.90 1.32 33.52; -0.04 2.93 32.57; 1.58 -0.01 31.62; 4.24 -0.01 31.64; 2.91 1.46 31.53; 2.91 4.40 31.53; 4.24 2.93 31.44; 1.58 2.93 31.44; -0.04 -0.01 30.50; 2.91 4.27 29.55; 2.91 1.60 29.55; 1.44 2.93 29.46; 4.38 2.93 29.46; -0.03 1.60 29.37; -0.03 4.27 29.37; 2.91 -0.01 28.43; 4.52 2.93 27.48; 1.30 2.93 27.48; -0.03 4.41 27.39; -0.03 1.46 27.39; 1.30 -0.01 27.30; 4.52 -0.01 27.30; 2.91 2.93 26.35; -0.03 1.33 25.41; -0.03 4.54 25.41; 4.38 -0.01 25.32; 1.44 -0.01 25.31; 2.91 4.54 25.23; 2.91 1.33 25.22; -0.04 2.93 24.28; 1.58 -0.01 23.33; 4.24 -0.01 23.34; 2.91 1.47 23.25; 2.91 4.40 23.25; 4.24 2.94 23.14; 1.57 2.94 23.16; 5.85 5.84 22.21; 2.91 4.27 21.26; 2.91 1.62 21.27; 1.43 2.95 21.18; 4.38 2.95 21.14; 5.84 1.59 21.12; 5.85 4.25 21.05; 2.82 0.02 20.21; 4.55 2.86 19.14; 1.32 2.88 19.18; 0.04 4.37 18.97; -0.01 1.38 19.20; 1.24 5.87 19.05; 4.49 5.83 19.01; 2.89 3.08 17.96; 0.00 4.25 17.06; 3.51 5.54 17.42; 2.82 1.35 17.10; 1.11 4.81 6.00; 1.69 0.69 7.86; 1.10 4.81 9.79; 1.69 0.68 11.71; 1.12 4.84 13.62; 1.63 0.71 15.52; 2.28 2.46 6.00; 2.87 4.22 7.86; 2.28 2.46 9.78; 2.87 4.22 11.74; 2.25 2.47 13.63; 2.85 4.20 15.54; 4.64 3.64 6.00; 5.22 5.40 7.86; 4.63 3.64 9.79; 5.22 5.40 11.72; 4.63 3.62 13.63; 5.24 5.44 15.57; 5.82 1.28 6.00; 0.52 3.05 7.86; 5.81 1.28 9.78; 0.52 3.04 11.72; 5.81 1.28 13.66; 0.52 3.03 15.57; 3.46 0.11 6.00; 4.05 1.87 7.86; 3.46 0.11 9.78; 4.05 1.87 11.72; 3.49 0.10 13.64; 4.09 1.88 15.53"}, "notes_on_the_results": {"warnings": ["At the interface, 1 O and 1 Ga of the film's atoms lost at least half of their bonds within it."]}, "run_times": ["structure search with the learned potential PET-MAD and D3 (107 atoms): 262 s on 16 vCPUs (Intel Xeon).", "r²SCAN+rVV10 relaxation of the stack in our DFT code (107 atoms): 686 s on 16 vCPUs (AMD EPYC).", "r²SCAN+rVV10 gating of the stack with frozen ions in our DFT code (107 atoms): 839 s on 16 vCPUs (AMD EPYC).", "r²SCAN+rVV10 gating of the stack with relaxed ions in our DFT code (107 atoms): 1,746 s on 32 vCPUs (AMD EPYC).", "r²SCAN+rVV10 dielectric response of the bulk crystal in our DFT code (14 atoms): 44 s on 16 vCPUs (AMD EPYC)."]}